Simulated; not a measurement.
{"formula": "InPS4", "space_group": "P-42c", "property": "Bader charges", "method": {"name": "r²SCAN+rVV10, with Bader's analysis of the density", "program": "our DFT code", "known_error": "In our tests on over 100 crystals, our DFT code's and VASP's mean charges of an element differed by 0.01 e in the median, and by about 0.3 e at most, in perchlorates, where our DFT code's match a calculation with all the electrons."}, "notes": ["A Bader charge is not an oxidation state: in a salt it's usually smaller, and in an alloy it also counts how the atoms share the space.", "Our own script averages the atoms' charges, and gives any maximum of the density on a bond between two like atoms of a non-metal or metalloid to those atoms.", "The remaining notes are on the crystal's structure and ground state.", "The gap in r²SCAN+rVV10 is typically 20 to 30% too narrow, by our tests."], "caution": "The crystal's structure or ground state is in some doubt; see the notes after the results.", "values": {"mean_charges_e": {"In": 1.39, "P": 1.39, "S": -0.7}, "mean_basin_volumes_Å3": {"In": 17.8, "P": 10.8, "S": 31.4}}, "structure": {"cell": {"a": 6.144, "c": 8.262}, "sites": [["In", "2a", 0, 0, 0.25], ["P", "2b", 0.5, 0, 0.25], ["S", "8n", 0.1942, 0.2989, 0.6104]], "relaxed_in": "r²SCAN+rVV10", "starting_structure": "a guess, made by putting other elements into another crystal's structure, and relaxing or resizing it with learned potentials"}, "ground_state": {"method": "r²SCAN+rVV10", "program": "our DFT code", "energy_above_hull_meV_per_atom": 59, "magnetic_order": "none"}, "notes_on_the_results": {"notes": ["The remaining notes are on the crystal's structure and ground state.", "Another structure of this formula, a measured one (COD 2106498) in space group I-4, lies 58 meV per atom below the crystal."]}, "run_times": {"this_property": ["Our DFT code, r²SCAN+rVV10 single point with Bader charges (12 atoms, 150 k-points): 41 s on 4 vCPUs (Intel Xeon)."]}}